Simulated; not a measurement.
{"series": "Ions by the loss of X from In(NMe2)X2, in the gas", "what_changes": "the ligand X", "about": "These values are gathered from the members' own records, and the series may have further members that aren't given here. A pair of members is compared in the methods that have both. The methods disagree on it if two put it in opposite orders, each by more than any stated margin, and it's otherwise too close to tell if one is within that margin. Signs are counted likewise. A percentage is null where the mean size is within the margin. Agreement between methods doesn't show that they're right.", "quantities": [{"quantity": "the threshold at 0 K of dissociative attachment, with the electron on what is lost, in eV", "methods_and_checks": ["A threshold is the least energy that an electron has to bring for the parts at rest, with no barrier or resonance calculated, and a negative one means that the step gives out energy. Single points in PySCF, in a triple-zeta basis with diffuse functions (quadruple zeta for CCSD(T)), on ωB97X-D3(BJ) structures, with a shared spin–orbit shift and, unless the value is vertical, zero-point energy. A member may never have been made. Each ion has the lowest form that any start reached. Other isomers weren't searched for, and may lie lower. Thresholds of attachment aren't checked against measurements."], "members": [{"member": "e⁻ + InH2(NMe2) → InH(NMe2) + H⁻ (X = H)", "ωB97M-V": 2.34, "PBE0-D3(BJ)": 2.35, "r²SCAN-D4": 2.25, "B2GP-PLYP-D3(BJ)": 2.46, "CCSD(T)": 2.35}, {"member": "e⁻ + InMe2(NMe2) → InMe(NMe2) + CH3⁻ (X = Me)", "ωB97M-V": 2.73, "PBE0-D3(BJ)": 2.71, "r²SCAN-D4": 2.57, "B2GP-PLYP-D3(BJ)": 2.71, "CCSD(T)": 2.69}, {"member": "e⁻ + InCl2(NMe2) → InCl(NMe2) + Cl⁻ (X = Cl)", "ωB97M-V": 0.15, "PBE0-D3(BJ)": 0.08, "r²SCAN-D4": 0.02, "B2GP-PLYP-D3(BJ)": 0.12, "CCSD(T)": 0.23}], "agreement": {"margin": 0.05, "all methods": {"on_each_member's_sign": {"agree": 2, "disagree": 0, "too_close_to_tell": 1}, "on_each_pair's_order": {"agree": 3, "disagree": 0}}, "PBE0-D3(BJ) against ωB97M-V": {"on_each_member's_sign": {"agree": 3, "disagree": 0}, "on_each_pair's_order": {"agree": 3, "disagree": 0}, "mean_difference": -0.0267, "mean_absolute_difference_as_percent_of_the_mean_size": 1.9, "mean_absolute_difference_in_changes_between_members_as_percent_of_their_mean_size": 3.1}, "r²SCAN-D4 against ωB97M-V": {"on_each_member's_sign": {"agree": 2, "disagree": 0, "too_close_to_tell": 1}, "on_each_pair's_order": {"agree": 3, "disagree": 0}, "mean_difference": -0.127, "mean_absolute_difference_as_percent_of_the_mean_size": 7.3, "mean_absolute_difference_in_changes_between_members_as_percent_of_their_mean_size": 2.7}, "B2GP-PLYP-D3(BJ) against ωB97M-V": {"on_each_member's_sign": {"agree": 3, "disagree": 0}, "on_each_pair's_order": {"agree": 3, "disagree": 0}, "mean_difference": 0.0233, "mean_absolute_difference_as_percent_of_the_mean_size": 3.3, "mean_absolute_difference_in_changes_between_members_as_percent_of_their_mean_size": 5.8}, "CCSD(T) against ωB97M-V": {"on_each_member's_sign": {"agree": 3, "disagree": 0}, "on_each_pair's_order": {"agree": 3, "disagree": 0}, "mean_difference": 0.0167, "mean_absolute_difference_as_percent_of_the_mean_size": 2.5, "mean_absolute_difference_in_changes_between_members_as_percent_of_their_mean_size": 4.7}}}, {"quantity": "the threshold at 0 K of dissociative ionisation, in eV", "methods_and_checks": ["A threshold is the least energy that an electron has to bring for the parts at rest, with no barrier or resonance calculated, and a negative one means that the step gives out energy. Single points in PySCF, in a triple-zeta basis with diffuse functions (quadruple zeta for CCSD(T)), on ωB97X-D3(BJ) structures, with a shared spin–orbit shift and, unless the value is vertical, zero-point energy. A member may never have been made. Each ion has the lowest form that any start reached. Other isomers weren't searched for, and may lie lower. The check that follows covers only the members that are marked as within it. On 16 measured thresholds of dissociative ionisation (of halomethanes, three hydrides and three carbonyls), ωB97M-V is off by a mean of 0.25 eV (2.1%), which passes the limit of 3% that was set beforehand, as do its trends."], "members": [{"member": "e⁻ + InH2(NMe2) → InH(NMe2)⁺ + H + 2 e⁻ (X = H)", "ωB97M-V": 9.56, "PBE0-D3(BJ)": 9.41, "r²SCAN-D4": 9.5, "B2GP-PLYP-D3(BJ)": 9.39, "CCSD(T)": 9.55}, {"member": "e⁻ + InMe2(NMe2) → InMe(NMe2)⁺ + CH3 + 2 e⁻ (X = Me)", "ωB97M-V": 8.88, "PBE0-D3(BJ)": 8.73, "r²SCAN-D4": 8.63, "B2GP-PLYP-D3(BJ)": 8.72, "CCSD(T)": 8.87}, {"member": "e⁻ + InCl2(NMe2) → InCl(NMe2)⁺ (as loosely held pieces) + Cl + 2 e⁻ (X = Cl)", "note": "InCl(NMe2)⁺ has 1 stretched or broken In–N bond (5.54 Å), 1 stretched or broken C–H bond (1.95 Å) and 1 new N–H contact at a bonding distance (1.04 Å). Without the long bonds, its pieces are InCl (Hirshfeld charge +0.18) and C2H6N (Hirshfeld charge +0.81). So this value isn't comparable with an intact ion's.", "ωB97M-V": 9.06, "PBE0-D3(BJ)": 9.04, "r²SCAN-D4": 9.18, "B2GP-PLYP-D3(BJ)": 8.91, "CCSD(T)": 9.0}], "agreement": {"margin": 0.05, "all methods": {"on_each_member's_sign": {"agree": 3, "disagree": 0}, "on_each_pair's_order": {"agree": 3, "disagree": 0}}, "PBE0-D3(BJ) against ωB97M-V": {"on_each_member's_sign": {"agree": 3, "disagree": 0}, "on_each_pair's_order": {"agree": 3, "disagree": 0}, "mean_difference": -0.107, "mean_absolute_difference_as_percent_of_the_mean_size": 1.2, "mean_absolute_difference_in_changes_between_members_as_percent_of_their_mean_size": 19.1}, "r²SCAN-D4 against ωB97M-V": {"on_each_member's_sign": {"agree": 3, "disagree": 0}, "on_each_pair's_order": {"agree": 3, "disagree": 0}, "mean_difference": -0.0633, "mean_absolute_difference_as_percent_of_the_mean_size": 1.6, "mean_absolute_difference_in_changes_between_members_as_percent_of_their_mean_size": 54.4}, "B2GP-PLYP-D3(BJ) against ωB97M-V": {"on_each_member's_sign": {"agree": 3, "disagree": 0}, "on_each_pair's_order": {"agree": 3, "disagree": 0}, "mean_difference": -0.16, "mean_absolute_difference_as_percent_of_the_mean_size": 1.7, "mean_absolute_difference_in_changes_between_members_as_percent_of_their_mean_size": 2.9}, "CCSD(T) against ωB97M-V": {"on_each_member's_sign": {"agree": 3, "disagree": 0}, "on_each_pair's_order": {"agree": 3, "disagree": 0}, "mean_difference": -0.0267, "mean_absolute_difference_as_percent_of_the_mean_size": 0.3, "mean_absolute_difference_in_changes_between_members_as_percent_of_their_mean_size": 7.4}}}, {"quantity": "the threshold at 0 K of dissociative attachment, with the electron on what remains, in eV", "methods_and_checks": ["A threshold is the least energy that an electron has to bring for the parts at rest, with no barrier or resonance calculated, and a negative one means that the step gives out energy. Single points in PySCF, in a triple-zeta basis with diffuse functions (quadruple zeta for CCSD(T)), on ωB97X-D3(BJ) structures, with a shared spin–orbit shift and, unless the value is vertical, zero-point energy. A member may never have been made. Each ion has the lowest form that any start reached. Other isomers weren't searched for, and may lie lower. Thresholds of attachment aren't checked against measurements."], "members": [{"member": "e⁻ + InH2(NMe2) → InH(NMe2)⁻ + H (X = H)", "ωB97M-V": 1.43, "PBE0-D3(BJ)": 1.33, "r²SCAN-D4": 1.33, "B2GP-PLYP-D3(BJ)": 1.34, "CCSD(T)": 1.38}, {"member": "e⁻ + InMe2(NMe2) → InMe(NMe2)⁻ + CH3 (X = Me)", "ωB97M-V": 1.16, "PBE0-D3(BJ)": 1.1, "r²SCAN-D4": 0.89, "B2GP-PLYP-D3(BJ)": 1.07, "CCSD(T)": 1.08}, {"member": "e⁻ + InCl2(NMe2) → InCl(NMe2)⁻ + Cl (X = Cl)", "ωB97M-V": 1.21, "PBE0-D3(BJ)": 1.2, "r²SCAN-D4": 1.18, "B2GP-PLYP-D3(BJ)": 1.12, "CCSD(T)": 1.14}], "agreement": {"margin": 0.05, "all methods": {"on_each_member's_sign": {"agree": 3, "disagree": 0}, "on_each_pair's_order": {"agree": 2, "disagree": 0, "too_close_to_tell": 1}}, "PBE0-D3(BJ) against ωB97M-V": {"on_each_member's_sign": {"agree": 3, "disagree": 0}, "on_each_pair's_order": {"agree": 2, "disagree": 0, "too_close_to_tell": 1}, "mean_difference": -0.0567, "mean_absolute_difference_as_percent_of_the_mean_size": 4.5, "mean_absolute_difference_in_changes_between_members_as_percent_of_their_mean_size": 33.3}, "r²SCAN-D4 against ωB97M-V": {"on_each_member's_sign": {"agree": 3, "disagree": 0}, "on_each_pair's_order": {"agree": 2, "disagree": 0, "too_close_to_tell": 1}, "mean_difference": -0.133, "mean_absolute_difference_as_percent_of_the_mean_size": 10.5, "mean_absolute_difference_in_changes_between_members_as_percent_of_their_mean_size": 88.9}, "B2GP-PLYP-D3(BJ) against ωB97M-V": {"on_each_member's_sign": {"agree": 3, "disagree": 0}, "on_each_pair's_order": {"agree": 2, "disagree": 0, "too_close_to_tell": 1}, "mean_difference": -0.09, "mean_absolute_difference_as_percent_of_the_mean_size": 7.1, "mean_absolute_difference_in_changes_between_members_as_percent_of_their_mean_size": 0.0}, "CCSD(T) against ωB97M-V": {"on_each_member's_sign": {"agree": 3, "disagree": 0}, "on_each_pair's_order": {"agree": 2, "disagree": 0, "too_close_to_tell": 1}, "mean_difference": -0.0667, "mean_absolute_difference_as_percent_of_the_mean_size": 5.3, "mean_absolute_difference_in_changes_between_members_as_percent_of_their_mean_size": 11.1}}}]}